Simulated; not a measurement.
{"formula": "Mg9Si5", "space_group": "R-3c", "property": "relaxed structure and formation energy", "method": {"name": "r²SCAN", "program": "dft", "known_error": "On alloys and other crystals with few anions or none in our tests, it missed measured formation enthalpies by 0.05 eV per atom and volumes by 1.5% on average. Its competing phases and elements may have used any of our builds. Put on one zero, their energies agreed within 0.13 meV per atom in nine of ten, but about one magnetic run in fifty ended in another state."}, "notes": ["A learned potential took the relaxation's first steps, and DFT finished it. No distortion of lower symmetry was looked for, except any that an order of spins or orbitals brings, so the crystal may be unstable against one.", "The hull is built from a list of measured and predicted phases of these elements, in the same method. Most of those were relaxed by a learned potential and then loosely by DFT, which in a few left the potential's cell as it was.", "A label such as Mg1 counts that element's sites, in the structure's order.", "The formation energy is relative to hcp Mg and diamond Si."], "caution": "Some of these results are doubtful; see the notes after them.", "structure": {"cell": {"a": 7.145, "c": 36.823}, "sites": [["Mg", "18e", 0.3991, 0, 0.25], ["Mg", "36f", 0.0115, 0.2611, 0.6944], ["Si", "6a", 0, 0, 0.25], ["Si", "12c", 0, 0, 0.0333], ["Si", "12c", 0, 0, 0.1368]], "relaxed_in": "r²SCAN", "before_relaxation": {"source": "a calculated one from the Open Quantum Materials Database", "space_group": "R-3c", "cell": {"a": 7.166, "c": 36.859}, "sites": [["Mg", "18e", 0.3991, 0, 0.25], ["Mg", "36f", 0.0122, 0.2613, 0.6943], ["Si", "6a", 0, 0, 0.25], ["Si", "12c", 0, 0, 0.0334], ["Si", "12c", 0, 0, 0.1363]]}}, "values": {"formation_energy_eV_per_atom": -0.128, "energy_above_hull_meV_per_atom": 68, "cohesive_energy_eV_per_atom": 2.89, "band_gap_eV": 0.35, "gap_is_direct": false, "least_direct_gap_eV": 0.48, "density_g_per_cm3": 2.2, "volume_Å3_per_atom": 19.38, "magnetic_order": "none", "dimensions_of_bonding": 3, "is_polar": false, "nearest_neighbours_Å": {"Si–Si": 2.45, "Mg–Si": 2.66}, "neighbours": {"Mg1": "5 Si (1 at 2.85, 2 at 2.86 and 2 at 2.94 Å) and 6 Mg (2 at 3.18, 2 at 3.21 and 2 at 3.29 Å)", "Mg2": "4 Si at 2.66 to 2.80 Å and 8 Mg at 3.01 to 3.35 Å", "Si1": "9 Mg (6 at 2.74 and 3 at 2.85 Å) [tricapped trigonal prism]", "Si2": "1 Si at 2.45 Å and 6 Mg (3 at 2.66 and 3 at 2.86 Å)", "Si3": "9 Mg (3 at 2.76, 3 at 2.80 and 3 at 2.94 Å)"}, "lowest_mixture_of_other_formulas": [{"formula": "Mg2Si", "space_group": "Fm-3m", "share_of_atoms": 0.964, "formation_energy_eV_per_atom": -0.204, "structure_is_from": "the Materials Project"}, {"formula": "Si", "share_of_atoms": 0.036}], "energy_above_that_mixture_meV_per_atom": 68}, "notes_on_the_results": {"notes": ["With a gap as narrow as this crystal's, r²SCAN can put the wrong valley lowest, as it does in Ge.", "Another structure of this formula, one from the Materials Project in space group P6_3/m, lies 1 meV per atom above the crystal, which counts as a tie, and has nearly the same volume.", "No moments survive from a start with parallel spins.", "The band gap is indirect, from a point near k = (0, 0, 1) to a point near k = (0, 0.42, 1.1). The least direct gap lies at a point near k = (0, 0.46, 1.18). Here k is in the reciprocal axes of the conventional cell.", "In r²SCAN, a gap as narrow as this crystal's is often half the real one, or less."]}, "run_times": {"relaxation_and_ground_state": ["The learned potential PET-MAD, first guess at the structure, which DFT may not use (28 atoms): 12 s on 4 vCPUs (Intel Xeon).", "r²SCAN single point (28 atoms, 25 k-points, spin-polarised): 17 s on 4 vCPUs (AMD EPYC).", "r²SCAN single point (28 atoms, 81 k-points): 8 s on 16 vCPUs (AMD EPYC).", "r²SCAN relaxation (28 atoms, 32 k-points, 4 steps): 9 s on 16 vCPUs (AMD EPYC).", "r²SCAN single point with band energies, 4 runs (28 atoms, 49 k-points): from 8 s (bands at 22 k-points) to 12 s (bands at 33 k-points) on 16 vCPUs (AMD EPYC), summing to 39 s.", "Together these used 17 vCPU-minutes."]}}